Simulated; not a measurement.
{"formula": "Ba8Sb5Br", "space_group": "I-4", "property": "relaxed structure and formation energy", "method": {"name": "r²SCAN+rVV10", "program": "dft"}, "notes": ["A learned potential took the relaxation's first steps, and DFT finished it. No distortion of lower symmetry was looked for, except any that an order of spins or orbitals brings, so the crystal may be unstable against one.", "The values with spin–orbit coupling rest on a further run, with no atom moved. All the others leave it out.", "The hull is built from a list of measured and predicted phases of these elements, in the same method. Most of those were relaxed by a learned potential and then loosely by DFT, which in a few left the potential's cell as it was.", "A label such as Ba1 counts that element's sites, in the structure's order.", "The formation energy is relative to bcc Ba, rhombohedral Sb and solid Br₂.", "Our list of phases has no other structure of this formula, so none was compared.", "Without spin–orbit coupling, a narrow gap in r²SCAN+rVV10 of a compound of Sb, Te, Hg or Tl can be too wide as well as too narrow.", "With spin–orbit coupling a gap in r²SCAN+rVV10 is usually too narrow, so it needn't be nearer the real one than the gap without."], "values": {"formation_energy_eV_per_atom": -1.484, "energy_above_hull_meV_per_atom": 0, "cohesive_energy_eV_per_atom": 3.86, "band_gap_eV": 1.19, "gap_is_direct": true, "least_direct_gap_eV": 1.19, "density_g_per_cm3": 5.24, "volume_Å3_per_atom": 40.44, "magnetic_order": "none", "formation_energy_with_spin_orbit_eV_per_atom": -1.485, "band_gap_with_spin_orbit_eV": 1.03, "least_direct_gap_with_spin_orbit_eV": 1.03, "dimensions_of_bonding": 3, "is_polar": false, "nearest_neighbours_Å": {"Ba–Sb": 3.42, "Ba–Br": 3.54}, "neighbours": {"Ba1": "5 Sb at 3.42 to 3.79 Å, 1 Br at 3.87 Å and 3 Ba (1 at 3.93, 1 at 4.10 and 1 at 4.11 Å)", "Ba2": "5 Sb (1 at 3.47, 1 at 3.49 and 3 at 3.71 Å), 1 Br at 3.54 Å and 3 Ba (1 at 3.92, 1 at 3.93 and 1 at 4.10 Å)", "Sb1": "8 Ba (4 at 3.45 and 4 at 3.71 Å)", "Sb2": "8 Ba at 3.42 to 3.79 Å", "Br": "8 Ba (4 at 3.54 and 4 at 3.87 Å)"}, "lowest_mixture_of_other_formulas": [{"formula": "Ba5Sb3Br", "space_group": "P6_3/mcm", "share_of_atoms": 0.643, "formation_energy_eV_per_atom": -1.577, "structure_is_by_analogy": true}, {"formula": "Ba3Sb2", "space_group": "Pnma", "share_of_atoms": 0.357, "formation_energy_eV_per_atom": -1.299, "structure_is_from": "our own calculations"}], "energy_above_that_mixture_meV_per_atom": -6}, "structure": {"cell": {"a": 10.415, "c": 10.441}, "sites": [["Ba", "8g", 0.0734, 0.317, 0.9362], ["Ba", "8g", 0.0746, 0.1727, 0.302], ["Sb", "2a", 0, 0, 0], ["Sb", "8g", 0.1289, 0.2481, 0.6209], ["Br", "2c", 0, 0.5, 0.25]], "relaxed_in": "r²SCAN+rVV10", "before_relaxation": {"source": "a calculated one from the Open Quantum Materials Database", "space_group": "I-4", "cell": {"a": 10.531, "c": 10.585}, "sites": [["Ba", "8g", 0.0706, 0.3143, 0.934], ["Ba", "8g", 0.0739, 0.1743, 0.3043], ["Sb", "2a", 0, 0, 0], ["Sb", "8g", 0.1295, 0.247, 0.6214], ["Br", "2c", 0, 0.5, 0.25]]}}, "notes_on_the_results": {"notes": ["The relaxed crystal is itself among the listed phases, one built by analogy with a form of Ba₈P₅Br.", "No moments survive from a start with parallel spins.", "The band gap is direct, at Γ."], "on_the_method": {"known_error": "On compounds with a large volume per atom in our tests, it missed measured formation enthalpies by 0.06 eV per atom and volumes by 1.7% on average. Its competing phases and elements may have used any of our builds. Put on one zero, their energies agreed within 0.13 meV per atom in nine of ten, but about one magnetic run in fifty ended in another state."}}, "run_times": {"relaxation_and_ground_state": ["The learned potential PET-MAD, first guess at the structure, which DFT may not use (14 atoms): 13 s on 4 vCPUs (AMD EPYC).", "r²SCAN+rVV10 single point, 2 runs (14 atoms): 13 s (16 k-points) and 32 s (3×3×3 k-mesh, spin-polarised) on 4 vCPUs (Intel Xeon).", "r²SCAN+rVV10 relaxation, 2 runs (14 atoms): 11 s (3×3×3 k-mesh, 5 steps) and 11 s (4×4×4 k-mesh, 2 steps) on 16 vCPUs (Intel Xeon).", "r²SCAN+rVV10 single point with band energies (14 atoms, 3×3×3 k-mesh, bands at 27 k-points): 7 s on 16 vCPUs (AMD EPYC).", "r²SCAN+rVV10 single point with band energies (14 atoms, 3×3×3 k-mesh, bands at 3 k-points): 20 s on 4 vCPUs (Intel Xeon).", "r²SCAN+rVV10+SOC single point with band energies, 2 runs (14 atoms, 16 k-points): 23 s (with a search for the band edges over many further k-points) and 33 s (bands at 7 k-points) on 16 vCPUs (Intel Xeon).", "Together these used 28 vCPU-minutes."]}}